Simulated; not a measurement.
{"formula": "Rb2ThI5Cl", "space_group": "I4mm", "property": "effective masses", "method": {"name": "r²SCAN+rVV10 without spin–orbit coupling or phonons, as the bare bands' conductivity masses, averaged over each edge's carriers at 300 K", "program": "The DFT code and BoltzTraP2 26.3.1", "known_error": "We have no test on the bands of thorium, whose masses depend strongly on the functional."}, "notes": ["A carrier's mass is the harmonic mean over directions.", "The distance to the next band is the least at one k-point, among the states within 0.1 eV of the edge.", "Spin–orbit coupling splits a degenerate valence top, and can make the holes' density-of-states mass lighter.", "In reality an actinide's 5f bands are much changed by spin–orbit coupling and by correlation, which are left out, so the figures for any edge that is made of them are only a rough guide.", "The remaining notes are on the crystal's structure and ground state.", "The gap of a halide in r²SCAN+rVV10 is typically 25 to 35% too narrow, by our tests.", "With spin–orbit coupling a gap in r²SCAN+rVV10 is usually too narrow, so it needn't be nearer the real one than the gap without."], "values": {"electron_mass_mₑ": 1.6, "electron_masses_by_direction_mₑ": {"in the ab plane": 1.2, "along c": 8.5}, "electron_density_of_states_mass_mₑ": 2.0, "effective_density_of_conduction_states_at_300_K_per_cm3": 6.8e+19, "conduction_bottom_at": "Γ", "distance_to_the_next_conduction_band_eV": 0.04, "hole_mass_mₑ": 1.1, "hole_masses_by_direction_mₑ": {"in the ab plane": 1.3, "along c": 0.79}, "hole_density_of_states_mass_mₑ": 3.5, "effective_density_of_valence_states_at_300_K_per_cm3": 1.7e+20, "valence_top_at": "Γ", "distance_to_the_next_valence_band_eV": 0.0}, "structure": {"cell": {"a": 8.458, "c": 11.13}, "sites": [["Rb", "4b", 0, 0.5, 0], ["Th", "2a", 0, 0, 0.2438], ["I", "2a", 0, 0, 0.5161], ["I", "8c", 0.2435, 0.2435, 0.7549], ["Cl", "2a", 0, 0, 0.0073]], "relaxed_in": "r²SCAN+rVV10", "starting_structure": "a calculated one from the Alexandria database"}, "ground_state": {"method": "r²SCAN+rVV10", "program": "dft", "energy_above_hull_meV_per_atom": 42, "magnetic_order": "none"}, "notes_on_the_results": {"notes": ["Two bands meet at the valence top, to within 5 meV."]}, "run_times": {"this_property": ["r²SCAN+rVV10 single point with band energies (9 atoms, 3×3×3 k-mesh, bands at 18 k-points): 9 s on 4 vCPUs (AMD EPYC).", "r²SCAN+rVV10 single point with band energies, 5 runs (9 atoms, 3×3×3 k-mesh): from 7 s (bands at 44 k-points) to 61 s (bands at 320 k-points) on 16 vCPUs, summing to 2.3 min.", "BoltzTraP2, band interpolation and Boltzmann transport (9 atoms, 11 bands, 400 irreducible k-points): 9 s on 4 vCPUs (Intel Xeon).", "Together these used 38 vCPU-minutes."]}}